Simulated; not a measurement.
{"material": "amorphous SiO₂/largely crystalline HfO₂ with an oxide layer of 50% In and 50% Sc", "family": "dipole layers between amorphous silica and largely crystalline hafnia", "design": {"dopant": "In", "codopant": "Sc", "share": 50}, "added_cations_1e14_per_cm2": {"In": 3.63, "Sc": 3.63}, "method": "Learned potentials made this structure. NEP89 quenched the two films, and PET-MAD relaxed them, and then, with every mass set to 25 u, melted the middle of the stack at 5000 K, held it at 3200 K for 4.5 ps, cooled it to 1400 K in 9 ps and then to 100 K, and relaxed it. r²SCAN at 500 eV (PAW, Γ point, dipole correction) then relaxed it for up to 12 steps, towards 0.12 eV/Å. Atoms tagged 0 stayed where the potentials put them, and those tagged 2 moved as one body. The undoped stacks' and crystalline oxides' values were calculated beforehand in the DFT code, with the same PAW files. A threshold shift is the vacuum step of a blank, which is the same stack with a layer of HfO₂, less this stack's.", "check_against_measurements": "This method missed its check: for six elements, differences between mean shifts were 0.32 V off, where 0.25 was allowed and predicting no change gives 0.44. That supports a large change's direction, and not its size. The other quantities are unchecked. No measured shift was compared for In. Measured with Sc alone, in other stacks: −0.05 V for a whole film of its oxide, with fixed charge taken out (Adachi et al., ECS Transactions 11(4), 157, 2007).", "limits": "There is no silicon channel, gate metal or fixed charge, and the layer was put at the interface by hand. The potentials have no explicit long-range electrostatics. PET-MAD's energies favour large dipoles more than r²SCAN's do, so it probably exaggerates differences between layers. The slab's free faces can set its gap. The melt's height is fixed by an assumed volume for each oxide, which the added thickness mostly repeats.", "note": "This is one small glass. Its step scatters from glass to glass by 0.6 to 1.2 V, depending on the layer, so only the mean of many is a prediction. A state's shares are as the DFT code divides it among the atoms, and another division would give other shares.", "zero_of_the_shifts": "The blank only adds HfO₂ to HfO₂, which should shift nothing, yet its vacuum step lies 0.26 ± 0.05 V from that of the stack with no layer, for an unknown cause. So the zero of these shifts is unsure by about that much, and those from the blank were mostly more negative than the measured ones. This layer's mean shift is negative from the blank and positive from the stack with no layer, so the calculation doesn't show which way it moves a threshold.", "threshold_shift_of_all_cells_V": {"mean": -0.08, "standard_error": 0.066, "cells": 127, "mean_from_the_stack_with_no_layer": 0.192}, "r2SCAN": {"vacuum_step_hafnia_less_silica_eV": -1.068, "slab_gap_eV": 3.424, "highest_filled_state_shares": {"O": 0.94, "Si": 0.0, "Hf": 0.04, "In": 0.0, "Sc": 0.01}, "lowest_empty_state_shares": {"O": 0.55, "Si": 0.04, "Hf": 0.05, "In": 0.36, "Sc": 0.01}, "threshold_shift_V": -0.572, "largest_force_left_eV_per_angstrom": 0.111, "dopants": {"In": {"effective_coordination_number": 4.2, "oxygen_bond_angstrom": 2.093, "share_of_its_oxygens_on_Si": 0.4, "share_of_its_oxygens_on_Hf": 0.53}, "Sc": {"effective_coordination_number": 4.82, "oxygen_bond_angstrom": 2.089, "share_of_its_oxygens_on_Si": 0.13, "share_of_its_oxygens_on_Hf": 0.87}}, "Si_O_Si_bridges": 42, "oxygens_on_one_Si": 12, "O_O_bonds": 0}, "HSE06_on_that_structure": {"vacuum_step_hafnia_less_silica_eV": -1.162, "slab_gap_eV": 4.474}, "structure_from_the_learned_potentials": {"cell_angstrom": [10.5, 10.5, 29.0], "elements": "O O Si O Si O Si O O O O Si O Si O O Si O O O O O O Si O O O O Si O O O Si Si Si O O Si O O Si O Si O O Si Si O O Si O Si Si O Si Si O O O O O O O O O O O Si O O Si Si O O Hf Hf O O O Hf Hf O O O O Hf Hf O Hf O Hf Hf O O O O O O O Hf Hf O O O O O O O O O Hf Hf O O O Hf Hf O O Hf O Hf O O O O Hf O Hf Hf O Hf Hf O O O O O Hf O Hf O O O O In Sc In O Sc O O In O O O O O O Sc Sc O In O", "tags": "00001100111011010101000000110000100001011011001110101111010001100100101011122122111212212221211121221111211112211212122221222111222112221212122111111111111111111111", "positions_angstrom": [[2.664, 7.051, 7.562], [5.564, 3.476, 8.033], [6.219, 0.589, 7.063], [2.446, 10.055, 8.973], [3.591, 5.333, 12.809], [6.034, 1.185, 10.531], [6.163, 3.412, 6.533], [1.375, 8.033, 5.529], [4.529, 1.562, 12.627], [6.574, 6.729, 10.134], [7.409, 5.209, 16.615], [8.824, 4.387, 7.351], [4.594, 6.189, 11.905], [9.698, 1.915, 16.297], [7.292, 1.156, 8.175], [0.144, 7.318, 12.451], [5.41, 6.345, 6.04], [4.037, 7.325, 9.772], [6.736, 7.254, 5.73], [0.212, 10.382, 10.132], [0.376, 8.959, 7.781], [8.032, 5.595, 8.031], [9.531, 3.603, 8.591], [0.558, 3.048, 8.613], [3.46, 4.846, 8.612], [6.916, 9.828, 6.329], [2.732, 6.276, 13.841], [8.694, 1.789, 10.493], [0.179, 8.973, 6.182], [4.008, 6.889, 5.345], [3.392, 2.081, 8.634], [5.607, 4.732, 5.716], [1.104, 4.088, 11.336], [7.649, 8.38, 6.521], [3.836, 6.4, 8.489], [9.908, 4.815, 6.21], [5.872, 1.86, 6.066], [9.415, 0.322, 10.918], [5.21, 6.528, 7.638], [1.102, 7.965, 10.075], [9.354, 10.372, 14.005], [7.77, 8.082, 8.131], [5.228, 7.279, 10.895], [9.145, 6.988, 10.131], [9.162, 8.438, 5.883], [3.307, 0.58, 8.011], [7.869, 6.822, 9.143], [10.452, 9.393, 14.594], [6.913, 6.67, 13.721], [0.934, 4.253, 6.105], [0.64, 5.459, 10.628], [4.21, 3.451, 8.897], [7.424, 0.925, 9.774], [2.391, 9.206, 13.077], [1.032, 9.314, 9.212], [5.483, 2.379, 11.508], [0.987, 2.714, 5.483], [4.674, 3.364, 10.489], [1.383, 4.032, 7.634], [1.86, 5.415, 5.472], [4.829, 0.07, 7.759], [1.187, 3.013, 10.094], [8.109, 10.018, 10.308], [2.594, 0.757, 6.556], [7.766, 3.491, 6.551], [6.056, 3.09, 15.531], [0.278, 0.039, 5.676], [2.464, 6.873, 5.942], [5.432, 8.695, 11.629], [0.528, 1.597, 7.865], [0.097, 6.96, 10.88], [1.073, 1.298, 6.335], [0.697, 6.356, 15.681], [3.155, 1.224, 15.626], [8.879, 5.147, 19.525], [2.431, 8.681, 23.234], [0.961, 8.684, 21.84], [2.695, 3.176, 18.649], [8.932, 8.692, 21.633], [2.433, 1.679, 23.233], [2.061, 2.465, 16.881], [2.546, 5.954, 18.005], [8.495, 4.293, 14.359], [1.285, 10.432, 23.655], [7.552, 6.841, 19.092], [2.432, 5.177, 23.231], [10.349, 3.43, 22.118], [4.821, 8.522, 17.71], [7.686, 5.182, 23.218], [3.73, 6.93, 23.604], [5.095, 6.931, 22.128], [4.041, 1.676, 19.383], [3.729, 10.43, 23.609], [7.553, 3.503, 19.298], [2.907, 3.952, 15.866], [7.274, 8.046, 16.387], [8.932, 1.681, 21.636], [4.809, 3.409, 20.111], [0.964, 5.18, 21.835], [5.093, 10.431, 22.131], [3.779, 4.995, 19.381], [5.031, 9.544, 14.597], [4.755, 10.378, 20.03], [10.402, 0.276, 19.943], [3.678, 8.685, 21.648], [5.325, 1.873, 17.949], [10.147, 6.831, 19.982], [8.488, 2.173, 17.338], [4.652, 6.847, 19.935], [6.207, 8.682, 21.835], [5.096, 3.43, 22.128], [0.859, 10.07, 18.435], [10.017, 3.409, 20.004], [6.21, 1.679, 21.841], [4.949, 6.392, 15.833], [10.351, 6.931, 22.117], [6.219, 6.794, 17.477], [8.982, 6.934, 23.586], [6.539, 10.429, 23.653], [7.684, 8.682, 23.22], [8.935, 5.183, 21.633], [6.687, 8.362, 14.571], [1.285, 3.431, 23.655], [8.981, 10.434, 23.596], [3.681, 1.678, 21.647], [7.884, 10.482, 19.41], [1.257, 7.973, 14.031], [10.032, 8.664, 17.995], [7.687, 1.68, 23.224], [10.347, 10.434, 22.121], [3.73, 3.427, 23.604], [3.903, 8.644, 19.473], [8.698, 1.769, 19.548], [6.21, 5.182, 21.834], [6.54, 3.435, 23.649], [1.288, 6.928, 23.649], [5.259, 4.92, 18.067], [8.98, 3.433, 23.589], [2.971, 6.059, 15.941], [3.681, 5.177, 21.648], [6.524, 3.37, 17.456], [0.963, 1.682, 21.839], [6.541, 6.933, 23.648], [2.735, 0.516, 18.126], [2.554, 4.354, 12.024], [3.765, 9.733, 16.238], [9.645, 5.077, 15.85], [4.205, 9.92, 12.684], [4.614, 4.408, 13.665], [8.588, 8.617, 19.492], [0.106, 3.508, 12.438], [0.171, 3.229, 16.111], [4.312, 2.588, 14.582], [9.666, 0.503, 12.502], [2.461, 8.165, 15.884], [1.998, 8.5, 19.0], [6.693, 3.087, 12.314], [9.91, 5.356, 17.848], [0.361, 1.016, 17.045], [0.661, 6.926, 18.116], [6.544, 4.973, 14.611], [9.254, 1.281, 14.877], [8.689, 3.086, 12.701], [7.913, 9.714, 13.875]]}, "structure_after_r2SCAN": {"cell_angstrom": [10.5, 10.5, 29.0], "elements": "O O Si O Si O Si O O O O Si O Si O O Si O O O O O O Si O O O O Si O O O Si Si Si O O Si O O Si O Si O O Si Si O O Si O Si Si O Si Si O O O O O O O O O O O Si O O Si Si O O Hf Hf O O O Hf Hf O O O O Hf Hf O Hf O Hf Hf O O O O O O O Hf Hf O O O O O O O O O Hf Hf O O O Hf Hf O O Hf O Hf O O O O Hf O Hf Hf O Hf Hf O O O O O Hf O Hf O O O O In Sc In O Sc O O In O O O O O O Sc Sc O In O", "tags": "00001100111011010101000000110000100001011011001110101111010001100100101011122122111212212221211121221111211112211212122221222111222112221212122111111111111111111111", "positions_angstrom": [[2.664, 7.051, 7.562], [5.564, 3.476, 8.033], [6.219, 0.589, 7.063], [2.446, 10.055, 8.973], [3.49, 5.228, 12.676], [5.988, 1.106, 10.491], [6.163, 3.412, 6.533], [1.375, 8.033, 5.529], [4.392, 1.472, 12.483], [6.57, 6.693, 10.126], [7.214, 4.965, 16.378], [8.824, 4.387, 7.351], [4.5, 6.032, 11.743], [9.451, 1.759, 16.064], [7.292, 1.156, 8.175], [0.018, 7.262, 12.387], [5.41, 6.345, 6.04], [4.066, 7.379, 9.738], [6.736, 7.254, 5.73], [0.2, 10.318, 10.08], [0.376, 8.959, 7.781], [8.032, 5.595, 8.031], [9.531, 3.603, 8.591], [0.558, 3.048, 8.613], [3.46, 4.846, 8.612], [6.916, 9.828, 6.329], [2.598, 6.188, 13.655], [8.666, 1.7, 10.497], [0.179, 8.973, 6.182], [4.008, 6.889, 5.345], [3.392, 2.081, 8.634], [5.607, 4.732, 5.716], [1.011, 3.998, 11.314], [7.649, 8.38, 6.521], [3.836, 6.4, 8.489], [9.908, 4.815, 6.21], [5.872, 1.86, 6.066], [9.383, 0.199, 10.84], [5.21, 6.528, 7.638], [1.115, 7.892, 10.047], [9.212, 10.172, 13.875], [7.77, 8.082, 8.131], [5.218, 7.195, 10.895], [9.135, 6.993, 10.076], [9.162, 8.438, 5.883], [3.307, 0.58, 8.011], [7.851, 6.814, 9.126], [10.347, 9.306, 14.564], [6.765, 6.42, 13.452], [0.934, 4.253, 6.105], [0.56, 5.38, 10.61], [4.21, 3.451, 8.897], [7.385, 0.868, 9.758], [2.244, 9.118, 12.906], [1.059, 9.258, 9.201], [5.418, 2.299, 11.464], [0.987, 2.714, 5.483], [4.682, 3.346, 10.467], [1.383, 4.032, 7.634], [1.86, 5.415, 5.472], [4.829, 0.07, 7.759], [1.145, 2.929, 10.087], [8.063, 9.94, 10.224], [2.594, 0.757, 6.556], [7.766, 3.491, 6.551], [5.871, 2.864, 15.288], [0.278, 0.039, 5.676], [2.464, 6.873, 5.942], [5.416, 8.515, 11.816], [0.528, 1.597, 7.865], [0.065, 6.902, 10.828], [1.073, 1.298, 6.335], [0.556, 6.207, 15.531], [2.898, 1.055, 15.347], [8.633, 4.878, 19.236], [2.169, 8.378, 22.935], [0.698, 8.381, 21.541], [2.459, 2.921, 18.372], [8.669, 8.389, 21.334], [2.171, 1.376, 22.934], [1.805, 2.256, 16.604], [2.356, 5.749, 17.779], [8.379, 4.093, 14.179], [1.023, 10.129, 23.356], [7.343, 6.584, 18.807], [2.17, 4.874, 22.932], [10.086, 3.127, 21.819], [4.648, 8.269, 17.487], [7.423, 4.879, 22.919], [3.468, 6.626, 23.305], [4.833, 6.628, 21.829], [3.802, 1.394, 19.08], [3.467, 10.127, 23.31], [7.303, 3.24, 19.054], [2.656, 3.783, 15.632], [7.067, 7.805, 16.047], [8.67, 1.378, 21.337], [4.586, 3.113, 19.803], [0.702, 4.876, 21.536], [4.831, 10.128, 21.832], [3.558, 4.715, 19.106], [4.891, 9.439, 14.468], [4.474, 10.087, 19.73], [10.166, -0.056, 19.633], [3.415, 8.382, 21.349], [5.077, 1.595, 17.635], [9.91, 6.561, 19.701], [8.229, 1.972, 17.081], [4.428, 6.552, 19.675], [5.945, 8.379, 21.536], [4.834, 3.127, 21.829], [0.603, 9.8, 18.092], [9.779, 3.112, 19.701], [5.947, 1.376, 21.542], [4.769, 6.205, 15.56], [10.088, 6.628, 21.818], [6.033, 6.577, 17.172], [8.72, 6.631, 23.287], [6.277, 10.126, 23.354], [7.422, 8.379, 22.921], [8.673, 4.88, 21.334], [6.477, 8.14, 14.228], [1.023, 3.128, 23.356], [8.718, 10.131, 23.297], [3.419, 1.375, 21.348], [7.646, 10.208, 19.09], [1.158, 7.907, 13.936], [9.805, 8.382, 17.674], [7.425, 1.377, 22.925], [10.085, 10.131, 21.822], [3.467, 3.124, 23.305], [3.657, 8.331, 19.206], [8.448, 1.498, 19.263], [5.947, 4.879, 21.535], [6.278, 3.132, 23.35], [1.025, 6.625, 23.35], [5.017, 4.687, 17.768], [8.718, 3.13, 23.29], [2.813, 5.88, 15.741], [3.419, 4.874, 21.348], [6.282, 3.14, 17.208], [0.701, 1.379, 21.54], [6.279, 6.63, 23.348], [2.492, 0.279, 17.791], [2.482, 4.222, 11.922], [3.633, 9.618, 16.097], [9.479, 4.93, 15.621], [4.052, 9.867, 12.591], [4.479, 4.272, 13.518], [8.384, 8.352, 19.199], [0.037, 3.396, 12.413], [-0.062, 3.047, 15.853], [4.074, 2.464, 14.414], [9.639, 0.309, 12.415], [2.337, 8.02, 15.716], [1.756, 8.272, 18.721], [6.627, 2.963, 12.298], [9.724, 5.086, 17.601], [0.09, 0.837, 16.806], [0.461, 6.672, 17.858], [6.436, 4.714, 14.337], [8.978, 1.133, 14.641], [8.648, 2.796, 12.636], [7.829, 9.436, 13.645]]}, "run_times": ["melt and quench of 2 cells with the learned potential PET-MAD, 64 runs (164 atoms): 2,557 to 7,213 s each on 4 vCPUs (AMD EPYC, Intel Xeon).", "r²SCAN relaxation, 128 runs (164 atoms): 101 to 719 s each on 16 vCPUs (AMD EPYC, Intel Xeon).", "HSE06 single point, 4 runs (164 atoms): 594 to 761 s each on 16 vCPUs (AMD EPYC, Intel Xeon)."]}